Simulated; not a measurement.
{"formula": "RhP3O9", "space_group": "Cc", "property": "effective masses", "method": {"name": "r²SCAN without spin–orbit coupling or phonons, as the bare bands' conductivity masses, averaged over each edge's carriers at 300 K", "program": "The DFT code and BoltzTraP2 26.3.1"}, "notes": ["A carrier's mass is the harmonic mean over directions.", "The distance to the next band is the least at one k-point, among the states within 0.1 eV of the edge.", "Coordinates of k are in the reciprocal axes of the conventional cell.", "The remaining notes are on the crystal's structure and ground state.", "A crystal with this formula and space group has been made, but this one began from another, predicted structure, and needn't have the same arrangement of atoms.", "In our tests on compounds of Rh, Ir, Pd, Pt or Au with oxygen or a halogen, the gap in r²SCAN was typically 30 to 50% narrower than HSE06's, which may itself be too wide."], "caution": "Some of these results are doubtful; see the notes after them.", "structure": {"cell": {"a": 13.039, "b": 6.48, "c": 9.329, "beta": 126.49}, "sites": [["Rh", "4a", 0, 0.2409, 0], ["P", "4a", 0.1356, 0.1009, 0.8198], ["P", "4a", 0.2444, 0.45, 0.7397], ["P", "4a", 0.3629, 0.0876, 0.6782], ["O", "4a", 0.0228, 0.1119, 0.8239], ["O", "4a", 0.12, 0.0282, 0.1757], ["O", "4a", 0.1543, 0.4129, 0.0863], ["O", "4a", 0.1686, 0.3257, 0.7945], ["O", "4a", 0.2627, 0.0413, 0.0057], ["O", "4a", 0.2849, 0.2889, 0.6534], ["O", "4a", 0.3547, 0.4592, 0.4106], ["O", "4a", 0.391, 0.0232, 0.3381], ["O", "4a", 0.475, 0.1406, 0.6795]], "relaxed_in": "r²SCAN", "starting_structure": "a calculated one from the Alexandria database"}, "values": {"electron_mass_mₑ": 8.5, "electron_masses_by_direction_mₑ": {"at 4° from the normal to the bc plane": 5.7, "along b": 8.5, "at 4° from c": 16}, "electron_density_of_states_mass_mₑ": 13, "effective_density_of_conduction_states_at_300_K_per_cm3": 1.1e+21, "conduction_bottom_at": "Γ", "distance_to_the_next_conduction_band_eV": 0.0, "hole_mass_mₑ": 5.3, "hole_masses_by_direction_mₑ": {"at 12° from the normal to the bc plane": 2.2, "along b": 16, "at 12° from c": 20}, "hole_density_of_states_mass_mₑ": 6.2, "effective_density_of_valence_states_at_300_K_per_cm3": 3.9e+20, "valence_top_at": "zone-boundary point k = (1, 0, 0)", "distance_to_the_next_valence_band_eV": 0.07}, "ground_state": {"method": "r²SCAN", "program": "dft", "energy_above_hull_meV_per_atom": 18, "magnetic_order": "none"}, "notes_on_the_results": {"notes": ["The gap of these bands, 2.41 eV, is well under HSE06's with spin–orbit coupling, 4.10, but HSE06 can overstate the gaps of such compounds, so either may be the nearer.", "The remaining notes are on the crystal's structure and ground state.", "The crystal lies 18 meV per atom above another structure of this formula, one built by analogy with a form of IrP₃O₉, in space group P-1."], "on_the_method": {"known_error": "We have no test on bands as narrow as its electrons' and holes', whose masses depend strongly on the functional, and whose real carriers often hop as small polarons."}}, "run_times": {"this_property": ["r²SCAN single point with band energies, 5 runs (26 atoms, 36 k-points): from 16 s (bands at 57 k-points) to 72 s (bands at 320 k-points) on 16 vCPUs (AMD EPYC), summing to 3.9 min.", "r²SCAN single point with band energies (26 atoms, 36 k-points, bands at 1 k-point): 18 s on 4 vCPUs (AMD EPYC).", "BoltzTraP2, band interpolation and Boltzmann transport (26 atoms, 10 bands, 498 irreducible k-points): 13 s on 4 vCPUs (AMD EPYC).", "Together these used 65 vCPU-minutes."]}}